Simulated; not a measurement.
{"formula": "Sn2SeS", "space_group": "Pmn2_1", "property": "Mössbauer parameters", "of": {"nucleus": "119Sn"}, "method": {"name": "r²SCAN+rVV10", "program": "dft", "known_error": "In our tests its isomer shifts missed 27 measured ones by 0.12 mm/s on average, and its splittings were typically a quarter off, and too large for tin(II)."}, "notes": ["The parameters are for atoms at rest. Velocities are for the γ ray of 23.87 keV. The splitting has the sign of eQVzz, for the excited level's tabulated quadrupole moment Q of −132 mb (Stone, IAEA, INDC(NDS)-0833, 2021). A site's number counts its element's sites in the structure's order.", "The isomer shift is against CaSnO₃ or SnO₂, from the density at the nucleus by a straight line that is fitted to the measured shifts of 27 sites. How well it ranks similar crystals hasn't been tested.", "Spin–orbit coupling is left out, which can move the gradients at and beside Sn. In our tests it moved some heavy elements' by next to nothing, and Bi's in Bi₂Se₃ by over half."], "caution": "The crystal's structure or ground state is in some doubt; see the notes after the results.", "structure": {"cell": {"a": 4.038, "b": 11.342, "c": 4.524}, "sites": [["Sn", "2a", 0, 0.1278, 0], ["Sn", "2a", 0, 0.6364, 0.2549], ["Se", "2a", 0, 0.3952, 0.349], ["S", "2a", 0, 0.9019, 0.8756]], "relaxed_in": "r²SCAN+rVV10", "starting_structure": "a calculated one from the Open Quantum Materials Database"}, "values": {"sites": {"Sn1": {"isomer_shift_mm_per_s": 3.26, "quadrupole_splitting_mm_per_s": 1.1, "Vzz_1e21_V_per_m2": -13.2, "asymmetry": 0.24, "Vzz_axis": "at 44° to its shortest bond (to S)"}, "Sn2": {"isomer_shift_mm_per_s": 3.3, "quadrupole_splitting_mm_per_s": 0.98, "Vzz_1e21_V_per_m2": -11.5, "asymmetry": 0.46, "Vzz_axis": "at 58° to its shortest bond (to Se)"}}, "mean_isomer_shift_mm_per_s": 3.28}, "ground_state": {"method": "r²SCAN+rVV10", "program": "dft", "energy_above_hull_meV_per_atom": 5, "magnetic_order": "none"}, "notes_on_the_results": {"notes": ["By Löwdin's projections, Sn1's valence shell holds 1.77 s and 1.79 p electrons, of which the p orbital along the axis of Vzz holds 0.71 electrons, and the two across it 0.54 each on average; Sn2's valence shell holds 1.78 s and 1.86 p electrons, of which the p orbital along the axis of Vzz holds 0.72 electrons, and the two across it 0.57 each on average. These counts move charge from anions to cations, so they compare only between sites with like neighbours, and to about 0.03 electron. In our tests an imbalance of under 0.2 electron followed the gradient poorly. In a few test crystals an s electron was worth about +3.6 mm/s of shift, and a p electron −0.4.", "The remaining notes are on the crystal's structure and ground state.", "At its size, the gap in r²SCAN+rVV10 is typically 20 to 40% too narrow, by our tests, and can be under half the real one."]}, "run_times": {"this_property": ["r²SCAN+rVV10 single point with electric field gradients (8 atoms, 192 k-points): 20 s on 4 vCPUs (AMD EPYC).", "r²SCAN+rVV10 single point (8 atoms, 192 k-points): 25 s on 4 vCPUs (AMD EPYC).", "Together these used 3.0 vCPU-minutes."]}}